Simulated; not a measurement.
{"formula": "BaIn2Ge2", "space_group": "I4/mmm", "property": "plasma frequency and Fermi velocity", "method": {"name": "r²SCAN", "program": "The DFT code and BoltzTraP2 26.3.1", "known_error": "In our tests on 28 metals, its plasma frequencies missed the measured ones by 13% in the median and were mostly too high, most of all in the magnets Fe and FeSn, at 1.7 and 2.6 times the measured."}, "notes": ["BoltzTraP2 interpolated the bands from 905 irreducible k-points. The sums over the Fermi surface are at 300 K, without spin–orbit coupling. The plasma frequency is Drude's, unscreened. All electrons are taken to have one mean free path λ, which isn't calculated. Correlations that make electrons heavier are left out."], "caution": "The crystal's structure or ground state is in some doubt; see the notes after the results.", "values": {"plasma_frequency_eV": 6.0, "rms_fermi_velocity_1e5_m_per_s": 11.1, "resistivity_times_mean_free_path_1e-16_ohm_m2": 16.2, "lowest_plasma_frequency_eV": 2.15, "highest_plasma_frequency_eV": 7.19, "resistivity_times_mean_free_path_along_best_axis_1e-16_ohm_m2": 11.6, "resistivity_times_mean_free_path_along_worst_axis_1e-16_ohm_m2": 78.3}, "structure": {"cell": {"a": 5.039, "c": 10.684}, "sites": [["Ba", "2a", 0, 0, 0], ["In", "4e", 0, 0, 0.3666], ["Ge", "4d", 0, 0.5, 0.25]], "relaxed_in": "r²SCAN", "starting_structure": "a calculated one from the Open Quantum Materials Database"}, "ground_state": {"method": "r²SCAN", "program": "dft", "energy_above_hull_meV_per_atom": 44, "magnetic_order": "none"}, "notes_on_the_results": {"notes": ["The plasma frequency is 7.19 eV in the ab plane and 2.15 along c, with a root mean square of 6.00. On their own k-mesh, these sums have 0.30 states per eV and atom at the Fermi level.", "The resistivity times λ is 11.6 × 10⁻¹⁶ Ω m² in the ab plane and 78.3 along c, with a harmonic mean of 16.2.", "The remaining notes are on the crystal's structure and ground state.", "Another structure of this formula, one from Alexandria in space group P-3m1, lies 44 meV per atom below the crystal."]}, "run_times": {"this_property": ["r²SCAN single point with band energies, 2 runs (5 atoms, 400 k-points): 21 s (bands at 66 k-points) and 32 s (bands at 153 k-points) on 4 vCPUs (Intel Xeon).", "r²SCAN single point with band energies, 5 runs (5 atoms, 400 k-points): from 8 s (bands at 330 k-points) to 21 s (bands at 320 k-points) on 16 vCPUs (Intel Xeon), summing to 72 s.", "BoltzTraP2, band interpolation and Boltzmann transport, 4 runs (5 atoms): from 12 s (4 bands, 66 irreducible k-points) to 18 s (5 bands, 153 irreducible k-points) on 4 vCPUs (AMD EPYC), summing to 56 s.", "Together these used 26 vCPU-minutes."]}}